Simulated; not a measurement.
{"formula": "MgSn(BO3)2", "space_group": "R-3", "property": "Seebeck coefficient against doping and temperature", "of": {"carriers": "holes"}, "method": {"name": "Boltzmann equation at a constant relaxation time, on r²SCAN's bands with spin–orbit coupling", "program": "The DFT code and BoltzTraP2 26.3.1"}, "notes": ["BoltzTraP2 interpolated the bands from 343 k-points that symmetry leaves distinct, and misses further points near the edges by about 1 meV.", "Each mass is that of one parabolic band with as many holes and the same conductivity or Seebeck coefficient.", "The values without an axis are for grains of all orientations side by side.", "While one sign of carrier conducts, the coefficient depends on how the relaxation time changes with energy, and not on its length. The second set of values has scattering in proportion to the density of states, which in doped crystals missed measurements by more, nearly always falling short, and sometimes had the wrong sign.", "Doping only moves the Fermi level in the static crystal's bands, which is crude at 10²¹ per cm³. Phonon drag and polarons are left out, and whether the crystal can be so doped or so heated isn't calculated.", "The remaining notes are on the crystal's structure and ground state.", "The gap in r²SCAN is typically 20 to 30% too narrow, by our tests."], "caution": "Some of these results are doubtful; see the notes after them.", "structure": {"cell": {"a": 4.715, "c": 14.937}, "sites": [["Mg", "3a", 0, 0, 0], ["Sn", "3b", 0, 0, 0.5], ["B", "6c", 0, 0, 0.248], ["O", "18f", 0.0024, 0.2932, 0.2485]], "relaxed_in": "r²SCAN", "starting_structure": "a calculated one from the Materials Project"}, "values": {"net_doping_per_cm3": [1e+18, 1e+19, 1e+20, 1e+21], "seebeck_coefficient_microvolt_per_K": {"300 K": [815, 616, 419, 226], "600 K": [877, 678, 480, 282], "900 K": [902, 703, 505, 306]}, "seebeck_coefficient_with_scattering_by_density_of_states_microvolt_per_K": {"300 K": [772, 573, 378, 201], "600 K": [861, 663, 465, 269], "900 K": [894, 696, 497, 299]}, "seebeck_coefficient_by_axis_microvolt_per_K": {"a": {"300 K": [819, 620, 423, 229], "600 K": [873, 675, 476, 278], "900 K": [895, 696, 498, 298]}, "c": {"300 K": [777, 579, 382, 197], "600 K": [910, 712, 514, 322], "900 K": [955, 757, 559, 361]}}, "conductivity_over_relaxation_time_1e18_per_ohm_m_s": {"300 K": [0.0082, 0.082, 0.81, 7.9], "600 K": [0.0073, 0.073, 0.73, 7.2], "900 K": [0.0066, 0.066, 0.66, 6.5]}, "conductivity_over_relaxation_time_by_axis_1e18_per_ohm_m_s": {"a": {"300 K": [0.011, 0.11, 1.1, 11], "600 K": [0.01, 0.1, 0.99, 9.8], "900 K": [0.0088, 0.088, 0.87, 8.6]}, "c": {"300 K": [0.0023, 0.023, 0.23, 2.0], "600 K": [0.002, 0.02, 0.2, 2.0], "900 K": [0.0022, 0.022, 0.22, 2.3]}}, "fermi_level_below_the_valence_band_top_eV": {"300 K": [-0.18, -0.12, -0.06, 0.0], "600 K": [-0.42, -0.3, -0.18, -0.05], "900 K": [-0.66, -0.48, -0.31, -0.12]}, "conductivity_mass_in_electron_masses": {"300 K": [3.5, 3.5, 3.5, 3.6], "600 K": [3.9, 3.9, 3.9, 3.9], "900 K": [4.3, 4.3, 4.3, 4.3]}, "seebeck_mass_in_electron_masses": {"300 K": [12, 12, 12, 12], "600 K": [9.7, 9.7, 9.7, 9.5], "900 K": [7.9, 7.9, 7.8, 7.7]}, "highest_power_factor_over_relaxation_time_1e10_W_per_m_K2_s": {"300 K": 40, "600 K": 57, "900 K": 61}, "doping_at_that_power_factor_per_cm3": {"300 K": 1e+21, "600 K": 1e+21, "900 K": 1e+21}, "seebeck_coefficient_at_that_power_factor_microvolt_per_K": {"300 K": 226, "600 K": 282, "900 K": 306}, "gap_of_these_bands_eV": 4.68}, "ground_state": {"method": "r²SCAN", "program": "dft", "energy_above_hull_meV_per_atom": 0, "magnetic_order": "none"}, "notes_on_the_results": {"notes": ["The bands have a gap of 4.68 eV, against a gap of 4.68 eV without spin–orbit coupling.", "Within 0.3 eV of their top, the valence bands have maxima at a point near k = (0.32, 0.25, 0.04) (6 valleys), at a point near k = (0.33, 0.3, 0.69) (2 valleys, 0.08 eV lower) and at Γ (one valley, shared by 2 bands, 0.09 eV lower). Here k is in the reciprocal axes of the conventional cell. Valleys with a barrier of under 15 meV between them count as one.", "The highest power factor is sought among the dopings of 10¹⁷ to 10²¹ per cm³ that give the coefficient the carriers' own sign, and leave the Fermi level within 0.5 eV of the gap. At 300, 600 and 900 K it is still rising at one of those limits."], "on_the_method": {"known_error": "In our only tests with gaps over 1 eV in r²SCAN, on three oxides and TiCoSb, whose gaps reach 2.2 eV, it fell short of all 14 measured coefficients, typically by a third."}}, "run_times": {"this_property": ["r²SCAN+SOC single point with band energies, 2 runs (10 atoms, 100 k-points): 8 s (bands at 78 k-points) and 16 s (bands at 297 k-points) on 16 vCPUs (AMD EPYC).", "r²SCAN+SOC single point with band energies (10 atoms, 100 k-points, bands at 8 k-points): 11 s on 4 vCPUs (AMD EPYC).", "BoltzTraP2, band interpolation and Boltzmann transport (10 atoms, 6 bands, 343 irreducible k-points): 13 s on 4 vCPUs (Intel Xeon).", "BoltzTraP2, band interpolation and search for valleys (10 atoms, 6 bands, 343 irreducible k-points): 7 s on 4 vCPUs (Intel Xeon).", "Together these used 8.5 vCPU-minutes."]}}